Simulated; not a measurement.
{"formula": "NbRuP", "space_group": "Pnma", "property": "dilute substitutional solute", "of": {"solute": "Cu"}, "method": {"name": "r²SCAN supercell, relaxed in a fixed cell and corrected for its strain", "program": "dft", "known_error": "In pure non-magnetic metals, plain r²SCAN missed 22 measured heats of solution by 0.13 eV on average and up to 0.5, 32 changes of volume by 0.6 Å³ and up to 3.8, with transition metals' the worst, and 18 bindings with a vacancy by 0.07 eV and up to 0.2, and all three heats at saturation were 0.3 to 0.7 eV too high; no compound was checked."}, "notes": ["One atom of Cu took the place of one of Ru or Nb or P in a supercell of 48 atoms that repeats every 9.6 Å, and the atoms were relaxed in the fixed cell. Each of three unlike sites was calculated."], "structure": {"cell": {"a": 6.344, "b": 3.718, "c": 7.166}, "sites": [["Nb", "4c", 0.0241, 0.25, 0.172], ["Ru", "4c", 0.1449, 0.25, 0.5625], ["P", "4c", 0.27, 0.25, 0.8758]], "relaxed_in": "r²SCAN", "starting_structure": "a calculated one from the Materials Project"}, "values": {"replaces": "Ru", "heat_of_solution_from_its_element_eV": 0.77, "chemical_potential_of_the_replaced_atom_for_that_heat_from_its_element_eV": -0.57, "heat_of_solution_at_saturation_eV": 0.77, "change_of_volume_Å3_per_solute_atom": -1.5}, "ground_state": {"method": "r²SCAN", "program": "dft", "energy_above_hull_meV_per_atom": 0, "magnetic_order": "none"}, "notes_on_the_results": {"notes": ["Its heat of solution on Ru is 0.77 eV, counted from fcc Cu (space group Fm-3m). That is for the growth of the host that favours the solute most, with a chemical potential, counted from the element at 0 K, of −0.57 eV for Ru, in equilibrium with solid NbP from the Materials Project. The heat would be 1.16 eV on Nb and 1.26 eV on P, in the growth that favours each. So those differences needn't be site preferences. The Cu prefers the site of Ru to that of P by 1.06 eV where the host is grown poorest in Ru, the site of Ru to that of Nb by 0.09 eV where it is poorest in Nb, and the site of Ru to that of P by 0.23 eV where it is poorest in P. None of the compounds of Cu that were calculated would form first in that growth, so the heat at saturation is the same. The higher the heat at saturation, the less dissolves.", "With the Cu on Ru, relaxing moves the nearest atoms: 4 P by 0.03 Å outwards on average; 2 Ru by 0.06 Å inwards. The Cu stays on the site, and as nearest neighbours has 4 P at 2.37 to 2.50 Å and 2 Ru at 2.71 Å. By the cell's stress and the host's bulk modulus, each atom of Cu would shrink the crystal by 1.5 Å³, or 10% of a mean atom's volume. The Cu has next to no moment.", "On Nb the Cu would change the volume by −1.4 Å³, and has 5 P at 2.50 to 2.76 Å, 6 Ru at 2.75 to 3.15 Å and 2 Nb at 3.00 Å. On P it would change the volume by +2.6 Å³, and has 4 Ru at 2.44 to 2.56 Å and 5 Nb at 2.60 to 2.66 Å.", "No site between the atoms was calculated. Each cell was relaxed again after the Cu had been pushed 0.3 Å off its place, so that no symmetry could hold it. That gained no more than 0.02 eV. A lower form may still have been missed. Zero-point motion and the entropy of vibrations are left out."]}, "run_times": {"this_property": ["Choice of a supercell: 2 s on 16 vCPUs (AMD EPYC).", "r²SCAN single point, 9 runs: from 11 s (12 atoms, 864 k-points) to 2.2 min (48 atoms, 6×6×6 k-mesh) on 16 vCPUs (AMD EPYC), summing to 7.7 min.", "r²SCAN relaxation in a fixed cell, 9 runs (48 atoms, 3×3×3 k-mesh): from 28 s (4 steps) to 73 s (6 steps) on 16 vCPUs (AMD EPYC), summing to 6.1 min.", "Together these used 3.7 vCPU-hours.", "Its runs, timed or not, include those on the perfect crystal, but not any shared ones behind its elements' energies and its competing phases."]}}